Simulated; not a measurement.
{"formula": "Zr3RhPd2", "space_group": "Cmmm", "property": "electric field gradients and quadrupole couplings", "method": {"name": "r²SCAN", "program": "our DFT code", "known_error": "In our tests on 74 crystals, 83 quadrupole couplings of various elements lay typically 10% from the measured ones, and within 25% four times in five, though small ones can be far off."}, "notes": ["The gradients are for atoms at rest. Vzz is the tensor's principal value of largest size. A coupling is the size of eQVzz/h, for the isotope's tabulated quadrupole moment Q (Stone, IAEA, INDC(NDS)-0833, 2021). A site's number counts its element's sites in the structure's order.", "The gradient at Pd is what is left of large parts that cancel. In our repeats of gradients over 0.3 × 10²¹ V/m² that passed our other checks, our DFT code's and VASP's sizes differed by over a quarter at 3 of 36 sites of Pd and 12 of 55 of Pt."], "caution": "Some of these results are doubtful; see the notes after them.", "structure": {"cell": {"a": 4.679, "b": 14.587, "c": 3.215}, "sites": [["Zr", "2a", 0, 0, 0], ["Zr", "4i", 0, 0.343, 0], ["Rh", "2c", 0.5, 0, 0.5], ["Pd", "4j", 0, 0.1827, 0.5]], "relaxed_in": "r²SCAN", "starting_structure": "a calculated one from the Alexandria database"}, "values": {"sites": {"Zr1": {"Vzz_1e21_V_per_m2": -4.05, "asymmetry": 0.61, "isotope": "91Zr", "quadrupole_coupling_size_MHz": 17.2, "highest_NQR_line_MHz": 4.87}, "Zr2": {"Vzz_1e21_V_per_m2": -2.64, "asymmetry": 0.36, "isotope": "91Zr", "quadrupole_coupling_size_MHz": 11.2, "highest_NQR_line_MHz": 3.28}, "Rh": {"Vzz_1e21_V_per_m2": 2.19, "asymmetry": 0.32}, "Pd": {"Vzz_1e21_V_per_m2": 2.47, "asymmetry": 0.93, "Vzz_axis": "along c", "isotope": "105Pd", "quadrupole_coupling_size_MHz": 39.4, "highest_NQR_line_MHz": 10.5}}}, "ground_state": {"method": "r²SCAN", "program": "our DFT code", "energy_above_hull_meV_per_atom": 82, "magnetic_order": "none"}, "notes_on_the_results": {"notes": ["By Löwdin's projections, Pd's d orbitals hold 9.23 electrons, and dxy + dx²−y² − (dxz + dyz)/2 − dz² is −0.01, with z along the axis of Vzz. These counts move charge from anions to cations, so they compare only between sites with like neighbours, and to about 0.03 electron. A positive imbalance makes Vzz more positive, but uneven p orbitals, which aren't counted, often outweigh it.", "At Zr1, Zr2 and Rh, a coarser mesh of k-points may change the gradient by up to a quarter, or by 0.04 × 10²¹ V/m² where it is small.", "Where the asymmetry is near 1, Vzz's sign and axis say little."]}, "run_times": {"this_property": ["Our DFT code, r²SCAN single point with electric field gradients, 2 runs (6 atoms): 11 s (1,800 k-points) and 15 s (3,456 k-points) on 16 vCPUs (AMD EPYC).", "Our DFT code, r²SCAN single point (6 atoms, 864 k-points): 30 s on 4 vCPUs (AMD EPYC).", "Together these used 8.9 vCPU-minutes."]}}